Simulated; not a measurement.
{"formula": "Y7BCl12", "space_group": "R-3", "property": "orbital make-up of the electronic states", "method": {"name": "r²SCAN+rVV10, with Löwdin's projections of the states", "program": "our DFT code", "known_error": "In our tests on 61 crystals, our DFT code and VASP agreed within 0.05 eV on a centre and 1 point on a share nine times in ten, but another choice of orbitals often changes a share by 10 to 60% of itself, and typically moves a centre by 0.1 eV, or by 0.3 for an early metal's d and 0.7 for a metal's p."}, "notes": ["Our DFT code projects the states on free atoms' orbitals, made orthogonal by Löwdin's method, and our own script averages over energy, so counts and shares are approximate.", "A shell's centre is the mean energy of the middle 80% of its filled states, over all its element's atoms, and its marks are the means around their 10% and 90% points. Its count includes its share of the bonds, so a formally empty shell has one too.", "Energies are from the Fermi level, and states are counted down to −17 eV. A shell may have gaps between its marks, so its centre is a mean and needn't be a level. Weight in a distant band can pull a mark far out, and the centre too.", "Densities of states are of both spins, and are converged to about 5%, except beside narrow peaks and in dips. Those at the Fermi level are averaged over about 0.1 eV, so beside a steep edge they take in its tail.", "The rest of the states lies in shells that aren't named, such as most elements' outer s, or in no orbital, as between the atoms. Most metals' empty p shells aren't projected on, so their neighbours' counts and shares take in part of that weight.", "The d shell of Y is wide enough to take in part of the neighbours' states, so its weight in the filled states and at the Fermi level can be too high.", "The remaining notes are on the crystal's structure and ground state.", "Without a U, r²SCAN+rVV10 can turn an insulating oxide or halide with moments into a metal.", "r²SCAN+rVV10 can give a metal moments that are too large, or that the real one lacks, and can choose the wrong order."], "caution": "The crystal's structure or ground state is in some doubt; see the notes after the results.", "values": {"filled_shells": {"Y 4d": {"electrons_per_atom": 1.7, "centre_eV": -3.64, "lower_mark_eV": -6.9, "upper_mark_eV": -0.2}, "B 2p": {"electrons_per_atom": 2.7, "centre_eV": -1.81, "lower_mark_eV": -2.0, "upper_mark_eV": -1.6}, "Cl 3p": {"electrons_per_atom": 5.4, "centre_eV": -6.07, "lower_mark_eV": -7.0, "upper_mark_eV": -5.1}}, "states_at_the_fermi_level_per_eV_per_atom": 0.27, "mean_states_per_eV_per_atom_in_ranges_from_the_fermi_level": {"−1.5 to 0 eV": 0.13, "−0.3 to 0 eV": 0.32, "0 to 0.3 eV": 0.28, "0 to 1.5 eV": 0.3}, "shares_at_the_fermi_level_percent": {"Y 4d": 88, "Cl 3p": 7, "B 2p": 1, "the rest": 4}, "states_at_the_fermi_level_per_eV_per_atom_of_its_element": {"Y 4d": 0.67, "B 2p": 0.03, "Cl 3p": 0.031}}, "structure": {"cell": {"a": 13.719, "c": 9.275}, "sites": [["Y", "3a", 0, 0, 0], ["Y", "18f", 0.0442, 0.1657, 0.3433], ["B", "3b", 0, 0, 0.5], ["Cl", "18f", 0.0228, 0.5867, 0.1634], ["Cl", "18f", 0.0498, 0.1846, 0.8425]], "relaxed_in": "r²SCAN+rVV10", "starting_structure": "a calculated one from the Alexandria database"}, "ground_state": {"method": "r²SCAN+rVV10", "program": "our DFT code", "energy_above_hull_meV_per_atom": 6, "magnetic_order": "ferromagnetic", "kind_of_order_is_decided_in_this_method": false}, "notes_on_the_results": {"notes": ["Within 1.5 eV of the Fermi level the density of states, per eV and atom and averaged over about 0.1 eV, is highest (0.46) at +0.85 eV. It stays above half of that from +0.53 to +1.23 eV. Unaveraged, it is under 0.002, as in a gap or a very light band, from about −1.53 to −0.83 eV.", "The remaining notes are on the crystal's structure and ground state.", "The magnetic order is undecided, since the lowest states are too close to rank with confidence."]}, "run_times": {"this_property": ["Our DFT code, r²SCAN+rVV10 single point with density of states, 2 runs (20 atoms, 9×9×9 k-mesh for the density of states, spin-polarised): 4.2 min (5×5×5 k-mesh) and 8.4 min (8×8×8 k-mesh) on 16 vCPUs (Intel Xeon)."]}}